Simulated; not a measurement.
{"formula": "BaMgRhSi", "space_group": "P4/nmm", "property": "optical response and colour of a metal", "method": {"name": "r²SCAN", "program": "dft", "known_error": "In our tests on 21 metals, its reflectance near 633 nm missed the measured one by 4 percentage points in the median, but by 19 to 28 in copper, TiN and AuAl₂, and in an earlier test by 38 in VN."}, "notes": ["The spectrum is that of independent particles, without local fields or spin–orbit coupling. The free electrons' damping isn't calculated, but taken as 0.1 eV. The transitions between bands are smeared by 0.1 eV, and their lifetimes, which would smooth peaks and dips, are left out.", "A reflectance is a flat surface's at normal incidence, and the colour is that of its mirror reflection in daylight. They and ε are means over polarisations. The film is free-standing and has that mean ε, and the sunlight is AM1.5G. The sphere is far smaller than the wavelength, and a value for a range is a mean over photon energy. The dip is the lowest clear local minimum from 390 to 750 nm, and its place is only rough.", "The lowest plasmon is taken as the first energy at which ε₁ rises through zero with an ε₂ under 2, or under 5 if that zero is sharp. The strongest peak of energy loss can lie far higher. Over 8 eV ε₁ often grazes zero, so the plasmon can be many eV wide, and another zero could have counted. Its energy hasn't been tested against measurement."], "values": {"unscreened_plasma_energy_of_free_electrons_eV": 3.77, "least_unscreened_plasma_energy_over_polarisations_eV": 1.34, "polarisation_of_plasmon_and_onset": "across c", "lowest_plasmon_eV": 10.21, "interband_onset_eV": null, "reflectance_percent": {"450 nm": 38, "550 nm": 42, "633 nm": 49, "650 nm": 51}, "permittivity_at_633_nm": {"ε1": -3.1, "ε2": 8.2}, "dip_in_reflectance": {"wavelength_nm": 480, "reflectance_percent": 38}, "interband_ε2": {"0.5 eV": 35, "0.75 eV": 29, "1 eV": 31, "1.25 eV": 23, "1.5 eV": 13, "2 eV": 8.0, "3 eV": 9.1, "5 eV": 3.9}, "plasmonic_quality_−ε1/ε2_at_633_nm": 0.38, "colour_CIELAB": {"L*": 72, "a*": 4, "b*": 5, "C*": 6}, "sunlight_absorbed_by_an_opaque_piece_percent": 43, "daylight_through_a_10_nm_film_percent": 47, "width_of_hyperbolic_range_eV": 0.0, "absorption_of_a_small_sphere_in_water_um2_per_um3": {"400 to 700 nm": 27, "700 to 1350 nm": 7.3}, "mean_interband_ε2_from_800_to_2500_nm": 26}, "structure": {"origin_choice": 2, "cell": {"a": 4.113, "c": 12.957}, "sites": [["Ba", "2c", 0.25, 0.25, 0.272], ["Mg", "2a", 0.75, 0.25, 0], ["Rh", "2b", 0.75, 0.25, 0.5], ["Si", "2c", 0.25, 0.25, 0.5911]], "relaxed_in": "r²SCAN", "starting_structure": "a calculated one from the Alexandria database"}, "ground_state": {"method": "r²SCAN", "program": "dft", "energy_above_hull_meV_per_atom": 93, "magnetic_order": "none"}, "notes_on_the_results": {"notes": ["The free electrons' plasma energy is 3.77 eV (4.5 across c and 1.3 along c). The plasmon is given for light polarised across c, where the crystal conducts best. That polarisation's ε₁ first rises through zero at 6.47 eV, but with an ε₂ of 2.2 that is too damped to count as a plasmon. With such a loss a zero counts only if its width is under a fifth of its energy, and this one's width is 3.96 eV. The lowest zero that is sharp, or has little loss, is the plasmon at 10.21 eV.", "Up to 8 eV, the mean ε₂ of the transitions between bands has a local peak of 9.2 at 3.0 eV. For light polarised across c, the ε₂ of the transitions between bands is already over 1 at 0.3 eV, the lowest energy that is looked at, so no onset is given. A clear window, in which it stays under 1 just above the plasmon, is looked for only where the plasmon lies under 5 eV.", "At 633 nm, by axis, ε is −4.6 + 8.5i across c and −0.20 + 7.6i along c. Depending on the polarisation, it reflects 54% across c and 38% along c, a contrast of 16 points.", "The absorption of a small sphere of it in water has no strong, clear peak between 0.5 and 5 eV, but rises to 89 μm² per μm³ by 5 eV. The sphere's plasmon needs ε₁ near −3.5 and a small ε₂.", "From 1.99 eV to 4.32 eV, ε₁ is negative for one polarisation and positive for another, and that is the widest of several such stretches. But to count as hyperbolic it has to be larger in size than ε₂ in both, and no such range is 0.05 eV wide. Within that stretch it comes nearest at 3.02 eV, where ε is −3.9 + 8.5i across c and 4.6 + 10i along c."]}, "run_times": {"this_property": ["r²SCAN single point with independent-particle optics (8 atoms, 288 k-points, 125 bands, k·p interpolation between the k-points): 2.5 min on 4 vCPUs (Intel Xeon)."]}}